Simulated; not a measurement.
{"formula": "SrNi2Cu", "space_group": "R3m", "property": "optical response and colour of a metal", "method": {"name": "r²SCAN", "program": "dft", "known_error": "In our tests on 21 metals, its reflectance near 633 nm missed the measured one by 4 percentage points in the median, but by 19 to 28 in copper, TiN and AuAl₂, and in an earlier test by 38 in VN."}, "notes": ["The spectrum is that of independent particles, without local fields or spin–orbit coupling. The free electrons' damping isn't calculated, but taken as 0.1 eV. The transitions between bands are smeared by 0.1 eV, and their lifetimes, which would smooth peaks and dips, are left out.", "A reflectance is a flat surface's at normal incidence, and the colour is that of its mirror reflection in daylight. They and ε are means over polarisations. The film is free-standing and has that mean ε, and the sunlight is AM1.5G. The sphere is far smaller than the wavelength, and a value for a range is a mean over photon energy.", "r²SCAN puts the filled d bands of Cu too high, so any transitions from them begin too low, in a true metal by some tenths of an eV. These are the figures of the magnetic order that is given, and can change much with that order. The plasma energy and colour can be far off if the moments are false.", "The lowest plasmon is taken as the first energy at which ε₁ rises through zero with an ε₂ under 2, or under 5 if that zero is sharp. The strongest peak of energy loss can lie far higher."], "caution": "The crystal's structure or ground state is in some doubt; see the notes after the results.", "structure": {"cell": {"a": 4.073, "c": 15.43}, "sites": [["Sr", "3a", 0, 0, 0], ["Ni", "3a", 0, 0, 0.1866], ["Ni", "3a", 0, 0, 0.5074], ["Cu", "3a", 0, 0, 0.8124]], "relaxed_in": "r²SCAN", "starting_structure": "a calculated one from the Alexandria database"}, "values": {"unscreened_plasma_energy_of_free_electrons_eV": 4.59, "least_unscreened_plasma_energy_over_polarisations_eV": 2.88, "polarisation_of_plasmon_and_onset": "across c", "lowest_plasmon_eV": 7.04, "interband_onset_eV": null, "reflectance_percent": {"450 nm": 53, "550 nm": 54, "633 nm": 53, "650 nm": 53}, "permittivity_at_633_nm": {"ε1": -2.5, "ε2": 15}, "interband_ε2": {"0.5 eV": 26, "0.75 eV": 17, "1 eV": 16, "1.25 eV": 16, "1.5 eV": 21, "2 eV": 14, "3 eV": 8.3, "5 eV": 3.7}, "plasmonic_quality_−ε1/ε2_at_633_nm": 0.17, "colour_CIELAB": {"L*": 78, "a*": -1, "b*": 0, "C*": 1}, "sunlight_absorbed_by_an_opaque_piece_percent": 45, "daylight_through_a_10_nm_film_percent": 31, "width_of_hyperbolic_range_eV": 0.0, "absorption_of_a_small_sphere_in_water_um2_per_um3": {"400 to 700 nm": 17, "700 to 1350 nm": 5.7}, "mean_interband_ε2_from_800_to_2500_nm": 18}, "ground_state": {"method": "r²SCAN", "program": "dft", "energy_above_hull_meV_per_atom": 15, "magnetic_order": "ferromagnetic", "kind_of_order_is_decided_in_this_method": false}, "notes_on_the_results": {"notes": ["The free electrons' plasma energy is 4.59 eV (5.2 across c and 2.9 along c). The plasmon is given for light polarised across c, where the crystal conducts best. With the transitions between bands, the lowest plasmon lies at 7.04 eV, where that polarisation's ε₁ rises through zero and ε₂, with the free electrons' part, is 1.3. By axis, the lowest plasmons are: 7.04 eV across c and none under 8 eV (a zero at 0.74 eV is too damped) along c.", "Up to 8 eV, the mean ε₂ of the transitions between bands has a local peak of 21 at 1.5 eV. For light polarised across c, the ε₂ of the transitions between bands is already over 1 at 0.3 eV, the lowest energy that is looked at, so no onset is given. A clear window, in which it stays under 1 just above the plasmon, is looked for only where the plasmon lies under 5 eV.", "At 633 nm, by axis, ε is −8.2 + 18i across c and 8.8 + 8.0i along c. Depending on the polarisation, it reflects 62% across c and 33% along c, a contrast of 29 points.", "The absorption of a small sphere of it in water has no strong, clear peak between 0.5 and 5 eV, but rises to 145 μm² per μm³ by 5 eV. The sphere's plasmon needs ε₁ near −3.5 and a small ε₂.", "From 0.75 eV to 4.32 eV, ε₁ is negative for one polarisation and positive for another, and that is the widest of several such stretches. But to count as hyperbolic it has to be larger in size than ε₂ in both, and no such range is 0.05 eV wide. Within that stretch it comes nearest at 0.89 eV, where ε is −22 + 25i across c and 4.6 + 5.2i along c.", "The remaining notes are on the crystal's structure and ground state.", "The magnetic order is undecided, since the lowest states are too close to rank with confidence. DFT often gives a metal weak moments that the real one lacks, so this one's may not be real."]}, "run_times": {"this_property": ["r²SCAN single point with independent-particle optics (4 atoms, 4,000 k-points, 72 bands, k·p interpolation between the k-points, spin-polarised): 1.9 min on 16 vCPUs (AMD EPYC)."]}}